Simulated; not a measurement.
{"formula": "AuSe", "space_group": "C2/m", "property": "relaxed structure and formation energy", "method": {"name": "r²SCAN", "program": "our DFT code", "known_error": "On compounds other than oxides and halides in our tests, it missed measured formation enthalpies by 0.06 eV per atom and volumes by 1.6% on average. Its competing phases and elements may have used any of our builds. Put on one zero, their energies agreed within 0.13 meV per atom in nine of ten, but about one magnetic run in fifty ended in another state."}, "notes": ["A learned potential took the relaxation's first steps, and DFT finished it. No distortion of lower symmetry was looked for, except any that an order of spins or orbitals brings, so the crystal may be unstable against one.", "The values with spin–orbit coupling rest on a further run, with no atom moved. All the others leave it out. In our tests on six compounds, our DFT code and VASP differed by 0.01 eV per atom on average in the coupling's effect on the formation energy.", "The hull is built from a list of measured and predicted phases of these elements, in the same method. Most of those were relaxed by a learned potential and then loosely by DFT, which in a few left the potential's cell as it was.", "In our tests the cohesive energies of 22 transition metals missed by 0.4 eV per atom on average, and a compound carries its elements' errors in proportion.", "The states at the Fermi level are averaged over about 0.1 eV.", "A crystal with this formula and space group has been made, but this one began from another, predicted structure, and needn't have the same arrangement of atoms.", "The formation energy is relative to fcc Au and trigonal Se."], "values": {"formation_energy_eV_per_atom": -0.093, "energy_above_hull_meV_per_atom": 39, "cohesive_energy_eV_per_atom": 3.07, "band_gap_eV": 0.0, "states_at_fermi_level_per_eV_per_atom": 0.11, "unenhanced_sommerfeld_coefficient_mJ_per_K2_per_mol_of_atoms": 0.26, "density_g_per_cm3": 9.64, "volume_Å3_per_atom": 23.76, "magnetic_order": "none", "formation_energy_with_spin_orbit_eV_per_atom": -0.08, "band_gap_with_spin_orbit_eV": 0.0, "states_at_fermi_level_with_spin_orbit_per_eV_per_atom": 0.12, "dimensions_of_bonding": 3, "is_polar": false, "nearest_neighbours_Å": {"Se–Se": 2.45, "Au–Se": 2.46}, "neighbours": {"Au": "2 Se at 2.46 Å (180° apart) and 2 Au at 2.92 Å [4 more Se at 3.53 to 3.61 Å]", "Se": "1 Se at 2.45 Å and 2 Au at 2.46 Å"}, "lowest_mixture_of_other_formulas": [{"formula": "AuSe2", "space_group": "Pma2", "share_of_atoms": 0.75, "formation_energy_eV_per_atom": -0.054, "structure_is_by_analogy": true}, {"formula": "Au", "share_of_atoms": 0.25}], "energy_above_that_mixture_meV_per_atom": -52}, "measured": ["Measured: band gap 0.6 eV (α, bulk).", "Measured: band gap 0.7 eV (β, bulk).", "Measured: formation enthalpy -8.36 kJ/mol (with 3–5% of the gold replaced by silver, at 298 K, by solid-state galvanic cells).", "Measured: formation enthalpy -9.008 kJ/mol.", "Measured: volume 23.02 Å³/atom (diffraction)."], "structure": {"cell": {"a": 5.835, "b": 7.15, "c": 4.809, "beta": 108.69}, "sites": [["Au", "4e", 0.25, 0.25, 0], ["Se", "4i", 0.2163, 0, 0.6389]], "relaxed_in": "r²SCAN", "before_relaxation": {"source": "a calculated one from the Alexandria database", "space_group": "C2/m", "cell": {"a": 5.924, "b": 7.225, "c": 4.898, "beta": 109.75}, "sites": [["Au", "4e", 0.25, 0.25, 0], ["Se", "4i", 0.2173, 0, 0.641]]}}, "notes_on_the_results": {"notes": ["The crystal lies 39 meV per atom above another structure of this formula, a measured one (COD 1510294) in space group C2/m too but with its atoms arranged differently. That structure has a formation energy of −0.132 eV per atom and 25.1 Å³ per atom, and is listed with 4 atoms in its primitive cell. On its own mesh of k-points, that structure's gap is 0.3 eV in r²SCAN (a full calculation, which looks between those k-points, may find it up to 1 eV narrower, or closed).", "No lower state came from starting with parallel spins.", "It has no gap, as the valence and conduction bands overlap, by at least 0.45 eV.", "With spin–orbit coupling it has no gap, as the valence and conduction bands overlap by at least 0.40 eV. Without it there is none, as they overlap by at least 0.45 eV. The two overlaps come from different k-points, so a change in them needn't all be the coupling's."]}, "run_times": {"relaxation_and_ground_state": ["The learned potential PET-MAD, first guess at the structure, which DFT may not use (4 atoms): 14 s on 4 vCPUs (AMD EPYC).", "Our DFT code, r²SCAN single point, 4 runs (4 atoms): from 9 s (96 k-points, spin-polarised) to 16 s (360 k-points, spin-polarised, light settings) on 4 vCPUs (Intel Xeon), summing to 46 s.", "Our DFT code, r²SCAN relaxation (4 atoms, 378 k-points, 7 steps): 27 s on 4 vCPUs (Intel Xeon).", "Our DFT code, r²SCAN relaxation (4 atoms, 2,304 k-points, 8 steps): 86 s on 16 vCPUs (AMD EPYC).", "Our DFT code, r²SCAN single point with band energies, 2 runs (4 atoms, 512 k-points): 5 s (bands at 632 k-points) and 10 s (bands at 2,231 k-points) on 16 vCPUs (AMD EPYC).", "Our DFT code, r²SCAN single point with band energies, 2 runs (4 atoms, 512 k-points): 12 s (bands at 8 k-points) and 18 s (bands at 39 k-points) on 4 vCPUs (Intel Xeon).", "Our DFT code, r²SCAN single point with density of states (4 atoms, 1,536 k-points): 14 s on 16 vCPUs (Intel Xeon).", "Our DFT code, r²SCAN+SOC single point with density of states (4 atoms, 1,536 k-points): 24 s on 16 vCPUs (AMD EPYC).", "Our DFT code, r²SCAN+SOC single point with band energies (4 atoms, 1,536 k-points, bands at 12 k-points): 41 s on 16 vCPUs (Intel Xeon).", "Together these used 56 vCPU-minutes."]}}